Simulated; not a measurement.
{"formula": "LiSbF4", "space_group": "P2_13", "property": "relaxed structure and formation energy", "method": {"name": "r²SCAN", "program": "dft", "known_error": "On oxides and halides in our tests, it missed measured formation enthalpies by 0.07 eV per atom and volumes by 1% on average. Its competing phases and elements may have used any of our builds. Put on one zero, their energies agreed within 0.13 meV per atom in nine of ten, but about one magnetic run in fifty ended in another state."}, "notes": ["A learned potential took the relaxation's first steps, and DFT finished it. No distortion of lower symmetry was looked for, except any that an order of spins or orbitals brings, so the crystal may be unstable against one.", "The values with spin–orbit coupling rest on a further run, with no atom moved. All the others leave it out.", "The hull is built from a list of measured and predicted phases of these elements, in the same method. Most of those were relaxed by a learned potential and then loosely by DFT, which in a few left the potential's cell as it was.", "A label such as F1 counts that element's sites, in the structure's order.", "The formation energy is relative to bcc Li, rhombohedral Sb and F₂ molecules.", "The gap of a halide in r²SCAN is typically 25 to 35% too narrow, by our tests."], "caution": "Some of these results are doubtful; see the notes after them.", "structure": {"cell": {"a": 6.845}, "sites": [["Li", "4a", 0.0837, 0.0837, 0.0837], ["Sb", "4a", 0.3999, 0.3999, 0.3999], ["F", "4a", 0.928, 0.928, 0.928], ["F", "12b", 0.039, 0.6252, 0.1806]], "relaxed_in": "r²SCAN", "before_relaxation": {"source": "a calculated one from the Materials Project", "space_group": "P2_13", "cell": {"a": 6.798}, "sites": [["Li", "4a", 0.0844, 0.0844, 0.0844], ["Sb", "4a", 0.3978, 0.3978, 0.3978], ["F", "4a", 0.9277, 0.9277, 0.9277], ["F", "12b", 0.0395, 0.6271, 0.1805]]}}, "values": {"formation_energy_eV_per_atom": -2.721, "energy_above_hull_meV_per_atom": 0, "cohesive_energy_eV_per_atom": 3.99, "band_gap_eV": 5.8, "gap_is_direct": false, "least_direct_gap_eV": 5.89, "density_g_per_cm3": 4.24, "volume_Å3_per_atom": 13.36, "magnetic_order": "none", "formation_energy_with_spin_orbit_eV_per_atom": -2.713, "band_gap_with_spin_orbit_eV": 5.72, "least_direct_gap_with_spin_orbit_eV": 5.79, "dimensions_of_bonding": 3, "is_polar": false, "nearest_neighbours_Å": {"Li–F": 1.84, "Sb–F": 1.97}, "neighbours": {"Li": "4 F (3 at 1.84 and 1 at 1.85 Å) [LiF₄ tetrahedron]", "Sb": "6 F (3 at 1.97 and 3 at 2.54 Å) [SbF₃ trigonal pyramid]", "F1": "1 Li at 1.85 Å and 3 Sb at 2.54 Å", "F2": "1 Li at 1.84 Å and 1 Sb at 1.97 Å"}, "shortest_distances_of_other_pairs_Å": {"Li–Sb": 3.54}, "lowest_mixture_of_other_formulas": [{"formula": "LiSb2F7", "space_group": "Pnma", "share_of_atoms": 0.833, "formation_energy_eV_per_atom": -2.63, "structure_is_from": "the Materials Project"}, {"formula": "LiF", "space_group": "Fm-3m", "share_of_atoms": 0.167, "formation_energy_eV_per_atom": -3.171, "structure_is_from": "the Materials Project"}], "energy_above_that_mixture_meV_per_atom": 0}, "notes_on_the_results": {"notes": ["In a separate calculation of its elastic constants at 0 K, a strain lowered the structure's energy, so it came out mechanically unstable. These values are for it undistorted.", "Through its 4 F, Li shares corners with 6 Sb. Through its 6 F, Sb shares corners with 6 Li and 6 Sb (Sb–F–Sb 112°).", "Learned potentials relaxed some other structures of this formula and put them higher, and DFT didn't calculate them, so one may still be lower. The nearest are in space groups P2_1/c and I4_1/a, and are estimated to lie about 15 and 75 meV per atom higher.", "The relaxed crystal is itself among the listed phases, one from the Materials Project, and the Materials Project or the COD lists a sample in its space group.", "No moments survive from a start with parallel spins.", "The band gap is indirect, from a point near k = (0.36, 0.01, 0.01) to M. The least direct gap lies at a point near k = (0.4, 0.4, 0). Here k is in the reciprocal axes of the conventional cell."]}, "run_times": {"relaxation_and_ground_state": ["r²SCAN single point, 3 runs (24 atoms): from 9 s (3×3×3 k-mesh) to 43 s (128 k-points) on 4 vCPUs (AMD EPYC), summing to 69 s.", "r²SCAN relaxation (24 atoms, 32 k-points, 5 steps): 17 s on 4 vCPUs (AMD EPYC).", "r²SCAN single point with band energies, 2 runs (24 atoms, 32 k-points): 9 s (bands at 33 k-points) and 12 s (bands at 36 k-points) on 16 vCPUs (AMD EPYC).", "r²SCAN single point with band energies (24 atoms, 32 k-points, bands at 7 k-points): 17 s on 4 vCPUs (AMD EPYC).", "r²SCAN+SOC single point with band energies (24 atoms, 3×3×3 k-mesh, bands at 12 k-points): 16 s on 16 vCPUs (AMD EPYC).", "Together these used 17 vCPU-minutes."]}}